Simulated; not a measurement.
{"formula": "Hf5Ga2Bi", "space_group": "I4/mcm", "property": "relaxed structure and formation energy", "method": {"name": "r²SCAN", "program": "our DFT code", "known_error": "On alloys and other crystals with few anions or none in our tests, it missed measured formation enthalpies by 0.05 eV per atom and volumes by 1.5% on average. Its competing phases and elements may have used any of our builds. Put on one zero, their energies agreed within 0.13 meV per atom in nine of ten, but about one magnetic run in fifty ended in another state."}, "notes": ["A learned potential took the relaxation's first steps, and DFT finished it. No distortion of lower symmetry was looked for, except any that an order of spins or orbitals brings, so the crystal may be unstable against one.", "The values with spin–orbit coupling rest on a further run, with no atom moved. All the others leave it out. In our tests on six compounds, our DFT code and VASP differed by 0.01 eV per atom on average in the coupling's effect on the formation energy.", "The hull is built from a list of measured and predicted phases of these elements, in the same method. Most of those were relaxed by a learned potential and then loosely by DFT, which in a few left the potential's cell as it was.", "In our tests the cohesive energies of 22 transition metals missed by 0.4 eV per atom on average, and a compound carries its elements' errors in proportion.", "Without spin–orbit coupling, which lowers free atoms of Tl, Pb, Bi and Po, the cohesive energy is too high.", "The states at the Fermi level are averaged over about 0.1 eV.", "A label such as Hf1 counts that element's sites, in the structure's order.", "The formation energy is relative to hcp Hf, α-Ga and rhombohedral Bi.", "Our list of phases has no other structure of this formula, so none was compared."], "structure": {"cell": {"a": 7.218, "c": 12.525}, "sites": [["Hf", "4c", 0, 0, 0], ["Hf", "16l", 0.1556, 0.6556, 0.1477], ["Ga", "8h", 0.3605, 0.8605, 0], ["Bi", "4a", 0, 0, 0.25]], "relaxed_in": "r²SCAN", "before_relaxation": {"source": "a calculated one from the Alexandria database", "space_group": "I4/mcm", "cell": {"a": 7.268, "c": 12.549}, "sites": [["Hf", "4c", 0, 0, 0], ["Hf", "16l", 0.1545, 0.6545, 0.1485], ["Ga", "8h", 0.3592, 0.8592, 0], ["Bi", "4a", 0, 0, 0.25]]}}, "values": {"formation_energy_eV_per_atom": -0.392, "energy_above_hull_meV_per_atom": 39, "cohesive_energy_eV_per_atom": 5.36, "band_gap_eV": 0.0, "states_at_fermi_level_per_eV_per_atom": 0.82, "unenhanced_sommerfeld_coefficient_mJ_per_K2_per_mol_of_atoms": 1.93, "density_g_per_cm3": 12.63, "volume_Å3_per_atom": 20.39, "magnetic_order": "none", "formation_energy_with_spin_orbit_eV_per_atom": -0.38, "band_gap_with_spin_orbit_eV": 0.0, "states_at_fermi_level_with_spin_orbit_per_eV_per_atom": 0.84, "dimensions_of_bonding": 3, "is_polar": false, "nearest_neighbours_Å": {"Hf–Ga": 2.79, "Hf–Bi": 3.01}, "neighbours": {"Hf1": "4 Ga at 2.79 Å, 2 Bi at 3.13 Å and 8 Hf at 3.30 Å", "Hf2": "3 Ga (1 at 2.79 and 2 at 2.82 Å), 2 Bi at 3.01 Å and 6 Hf at 3.18 to 3.41 Å", "Ga": "8 Hf (4 at 2.79 and 4 at 2.82 Å) and 1 Ga at 2.85 Å", "Bi": "10 Hf (8 at 3.01 and 2 at 3.13 Å)"}, "lowest_mixture_of_other_formulas": [{"formula": "Hf5Ga3", "space_group": "P6_3/mcm", "share_of_atoms": 0.438, "formation_energy_eV_per_atom": -0.513, "structure_is_from": "the Materials Project"}, {"formula": "Hf6GaBi2", "space_group": "P-62m", "share_of_atoms": 0.352, "formation_energy_eV_per_atom": -0.335, "structure_is_from": "Alexandria"}, {"formula": "Hf5Ga2Bi2", "space_group": "Cmce", "share_of_atoms": 0.211, "formation_energy_eV_per_atom": -0.418, "structure_is_from": "Alexandria"}], "energy_above_that_mixture_meV_per_atom": 39}, "notes_on_the_results": {"notes": ["The relaxed crystal is itself among the listed phases, one built by analogy with a form of Zr₅Ga₂Bi.", "No lower state came from starting with parallel or opposed spins."]}, "run_times": {"relaxation_and_ground_state": ["The learned potential PET-MAD, first guess at the structure, which DFT may not use (16 atoms): 10 s on 4 vCPUs (Intel Xeon).", "Our DFT code, r²SCAN single point, 8 runs (16 atoms): from 17 s (128 k-points, light settings) to 49 s (5×5×5 k-mesh, spin-polarised, light settings) on 4 vCPUs (Intel Xeon), summing to 5.0 min.", "Our DFT code, r²SCAN single point, 9 runs (spin-polarised, light settings): from 16 s (16 atoms, 5×5×5 k-mesh) to 60 s (32 atoms, 64 k-points) on 16 vCPUs, summing to 6.0 min.", "Our DFT code, r²SCAN relaxation (16 atoms, 147 k-points, 5 steps): 31 s on 16 vCPUs (Intel Xeon).", "Our DFT code, r²SCAN single point with band energies (16 atoms, 128 k-points, bands at 94 k-points): 45 s on 16 vCPUs (Intel Xeon).", "Our DFT code, r²SCAN single point with density of states (16 atoms, 75 k-points, 600-point k-mesh for the density of states): 24 s on 16 vCPUs (Intel Xeon).", "Our DFT code, r²SCAN+SOC single point with density of states (16 atoms, 75 k-points, 600-point k-mesh for the density of states): 76 s on 16 vCPUs (Intel Xeon).", "Together these used 2.7 vCPU-hours."]}}